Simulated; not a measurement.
{"formula": "RbZnScSe3", "space_group": "Cmcm", "property": "spin–orbit splittings at the band edges", "method": {"name": "r²SCAN with spin–orbit coupling", "program": "dft", "known_error": "In our tests on 11 semiconductors with no atom heavier than tellurium, r²SCAN's split-off energies were typically 5% under the measured ones (in Carrier and Wei, arXiv:cond-mat/0403409), while its gaps are usually too narrow, and its spin splittings have had only one test against measurement (Sakano et al., arXiv:1205.3005)."}, "notes": ["The bands, and so the gap, were made self-consistent with spin–orbit coupling, with no atom moved.", "The crystal has an inversion, which with time reversal keeps every level twofold, so no band's spins are split.", "Coordinates of k are in the reciprocal axes of the conventional cell.", "The remaining notes are on the crystal's structure and ground state.", "The gap in r²SCAN+rVV10 is typically 20 to 30% too narrow, by our tests."], "caution": "Some of these results are doubtful; see the notes after them.", "values": {"r²SCAN_gap_without_the_coupling_eV": 1.97, "r²SCAN_gap_with_the_coupling_eV": 1.88, "valence_top_at": "Γ", "conduction_bottom_at": "zone-boundary point k = (0, 1, 0)", "valence_spin_splitting_meV": 0, "valence_spin_splitting_coefficient_α_eV_Å": 0, "conduction_spin_splitting_meV": 0, "conduction_spin_splitting_coefficient_α_eV_Å": 0}, "structure": {"cell": {"a": 3.966, "b": 15.06, "c": 10.442}, "sites": [["Rb", "4c", 0, 0.2546, 0.25], ["Zn", "4c", 0, 0.5387, 0.25], ["Sc", "4a", 0, 0, 0], ["Se", "4c", 0, 0.9398, 0.25], ["Se", "8f", 0, 0.3802, 0.5512]], "relaxed_in": "r²SCAN+rVV10", "starting_structure": "a calculated one, made by putting other elements into a structure from the Materials Project or the Crystallography Open Database and relaxing it with the learned potential PET-OMat"}, "ground_state": {"method": "r²SCAN+rVV10", "program": "dft", "energy_above_hull_meV_per_atom": 0, "magnetic_order": "none"}, "notes_on_the_results": {"notes": ["Without the coupling, the valence edge at Γ has three levels within 374 meV. With it, the second pair of levels there lies 190 meV lower than the first, and the third 510 meV lower. The closest fit to one threefold level has a split-off energy of 296 meV. That doesn't count as a value, since levels so far apart may be unrelated, and fit by chance.", "Without the coupling, the conduction edge isn't a threefold level that lies clear of the other bands, so it gets no split-off energy."]}, "run_times": {"this_property": ["r²SCAN single point, 2 runs (12 atoms): 14 s (120 k-points) and 15 s (48 k-points) on 4 vCPUs (Intel Xeon).", "r²SCAN single point with band energies (12 atoms, 48 k-points, bands at 66 k-points): 14 s on 16 vCPUs (Intel Xeon).", "r²SCAN single point with band energies (12 atoms, 48 k-points, bands at 18 k-points): 20 s on 4 vCPUs (Intel Xeon).", "r²SCAN+SOC single point with band energies (12 atoms, 48 k-points, with a search for the band edges over many further k-points): 12 s on 16 vCPUs (Intel Xeon).", "Together these used 10 vCPU-minutes."]}}